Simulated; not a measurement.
{"formula": "Y2CuSn4", "space_group": "Amm2", "property": "Bader charges", "method": {"name": "r²SCAN, with Bader's analysis of the density", "program": "our DFT code", "known_error": "In our tests on over 100 crystals, our DFT code's and VASP's mean charges of an element differed by 0.01 e in the median, and by about 0.3 e at most, in perchlorates, where our DFT code's match a calculation with all the electrons."}, "notes": ["Sites are numbered by element in the order of the structure's list, and are given only where an element's atoms differ by 0.05 e or more.", "A Bader charge is not an oxidation state: in a salt it's usually smaller, and in an alloy it also counts how the atoms share the space.", "Our own script averages the atoms' charges, and gives any maximum of the density on a bond between two like atoms of a non-metal or metalloid to those atoms.", "Electrons between the atoms, as in an electride, count as an atom's unless the density has a maximum there.", "The values leave out spin–orbit coupling.", "The remaining notes are on the crystal's structure and ground state.", "r²SCAN puts grey tin, the reference for Sn, about 0.1 eV per atom too far below white tin, the metal (against the real difference in Mehl et al., arXiv:2010.07168). So a metal's formation energy can be about 0.1 eV too high for each Sn atom, as our fit to measured intermetallics also finds, with a wide scatter. That changes its energy above the hull only where elemental Sn is a competing phase."], "values": {"mean_charges_e": {"Y": 1.61, "Cu": -0.51, "Sn": -0.68}, "charges_of_unlike_sites_e": {"Y1": 1.57, "Y2": 1.64, "Sn1": -0.45, "Sn2": -0.98, "Sn3": -0.82, "Sn4": -0.45}, "mean_basin_volumes_Å3": {"Y": 17.7, "Cu": 16.9, "Sn": 29.7}}, "structure": {"cell": {"a": 4.342, "b": 4.353, "c": 18.091}, "sites": [["Y", "2a", 0, 0, 0], ["Y", "2b", 0.5, 0, 0.2129], ["Cu", "2a", 0, 0, 0.7813], ["Sn", "2a", 0, 0, 0.364], ["Sn", "2a", 0, 0, 0.645], ["Sn", "2b", 0.5, 0, 0.5426], ["Sn", "2b", 0.5, 0, 0.8629]], "relaxed_in": "r²SCAN", "starting_structure": "a guess, made by putting other elements into another crystal's structure, and relaxing or resizing it with learned potentials"}, "ground_state": {"method": "r²SCAN", "program": "our DFT code", "energy_above_hull_meV_per_atom": 50, "magnetic_order": "none"}, "run_times": {"this_property": ["Our DFT code, r²SCAN single point with Bader charges (7 atoms, 540 k-points): 27 s on 4 vCPUs (AMD EPYC)."]}}